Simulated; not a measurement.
{"formula": "Ba2As6O11", "space_group": "P-1", "property": "relaxed structure and formation energy", "method": {"name": "r²SCAN", "program": "dft", "known_error": "On oxides and halides in our tests, it missed measured formation enthalpies by 0.07 eV per atom and volumes by 1% on average. Its competing phases and elements may have used any of our builds. Put on one zero, their energies agreed within 0.13 meV per atom in nine of ten, but about one magnetic run in fifty ended in another state."}, "notes": ["The hull is built from a list of measured and predicted phases of these elements, in the same method. Most of those were relaxed by a learned potential and then loosely by DFT, which in a few left the potential's cell as it was.", "A label such as Ba1 counts that element's sites, in the structure's order.", "The formation energy is relative to bcc Ba, black As (not its usual form) and O₂ molecules.", "The relaxed crystal is itself among the listed phases, one from the Materials Project.", "The gap in r²SCAN is typically 20 to 30% too narrow, by our tests."], "values": {"formation_energy_eV_per_atom": -1.792, "energy_above_hull_meV_per_atom": 0, "cohesive_energy_eV_per_atom": 4.56, "band_gap_eV": 3.68, "gap_is_direct": false, "least_direct_gap_eV": 3.76, "density_g_per_cm3": 4.65, "volume_Å3_per_atom": 16.92, "magnetic_order": "none", "dimensions_of_bonding": 3, "is_polar": false, "nearest_neighbours_Å": {"As–O": 1.69, "Ba–O": 2.71}, "neighbours": {"Ba1": "10 O at 2.71 to 3.06 Å", "Ba2": "10 O at 2.73 to 3.13 Å [1 more O at 3.58 Å]", "As1, As2, As3 and As5": "3 O at 1.69 to 1.89 Å [AsO₃ trigonal pyramid]", "As4": "3 O (1 at 1.69, 1 at 1.88 and 1 at 1.90 Å) [AsO₃ trigonal pyramid]", "As6": "3 O (1 at 1.69, 1 at 1.83 and 1 at 1.85 Å) [AsO₃ trigonal pyramid]", "O1, O5, O6 and O11": "2 As at 1.79 to 1.90 Å (115 to 122° apart) and 2 Ba at 2.80 to 3.13 Å", "O2": "1 As at 1.69 Å and 2 Ba at 2.83 and 2.95 Å", "O3, O9 and O10": "2 As at 1.78 to 1.86 Å (125 to 129° apart) and 1 Ba at 2.88 to 3.03 Å", "O4 and O8": "1 As at 1.69 Å and 3 Ba at 2.72 to 2.97 Å", "O7": "1 As at 1.69 Å and 1 Ba at 2.71 Å"}, "shortest_distances_of_other_pairs_Å": {"Ba–Ba": 3.93}, "lowest_mixture_of_other_formulas": [{"formula": "As2O3", "space_group": "P2_1/c", "share_of_atoms": 0.497, "formation_energy_eV_per_atom": -1.265, "structure_is_from": "the Materials Project"}, {"formula": "Ba3(AsO4)2", "space_group": "R-3m", "share_of_atoms": 0.456, "formation_energy_eV_per_atom": -2.524, "structure_is_from": "the Materials Project"}, {"formula": "As", "share_of_atoms": 0.047}], "energy_above_that_mixture_meV_per_atom": -12}, "structure": {"cell": {"a": 8.344, "b": 9.099, "c": 9.373, "alpha": 73.74, "beta": 72.8, "gamma": 76.1}, "sites": [["Ba", "2i", 0.031, 0.4399, 0.2751], ["Ba", "2i", 0.4585, 0.5784, 0.2311], ["As", "2i", 0.099, 0.8951, 0.308], ["As", "2i", 0.1887, 0.1781, 0.9315], ["As", "2i", 0.2006, 0.735, 0.937], ["As", "2i", 0.2951, 0.2597, 0.5684], ["As", "2i", 0.3045, 0.828, 0.5689], ["As", "2i", 0.4172, 0.0912, 0.1827], ["O", "2i", 0.0163, 0.3158, 0.0154], ["O", "2i", 0.1038, 0.7379, 0.2429], ["O", "2i", 0.1504, 0.7874, 0.4942], ["O", "2i", 0.2065, 0.4358, 0.4795], ["O", "2i", 0.2518, 0.6858, 0.744], ["O", "2i", 0.2571, 0.3164, 0.7576], ["O", "2i", 0.2845, 0.193, 0.3095], ["O", "2i", 0.3061, 0.5623, 0.0166], ["O", "2i", 0.3199, 0.921, 0.2136], ["O", "2i", 0.3473, 0.2064, 0.0084], ["O", "2i", 0.4839, 0.6947, 0.4888]], "relaxed_in": "r²SCAN", "before_relaxation": {"source": "a calculated one from the Materials Project", "space_group": "P-1", "cell": {"a": 8.366, "b": 9.103, "c": 9.351, "alpha": 73.86, "beta": 72.79, "gamma": 75.91}, "sites": [["Ba", "2i", 0.0304, 0.4388, 0.2743], ["Ba", "2i", 0.4592, 0.5784, 0.2324], ["As", "2i", 0.0976, 0.8964, 0.3072], ["As", "2i", 0.189, 0.1761, 0.9316], ["As", "2i", 0.2001, 0.7356, 0.9384], ["As", "2i", 0.2946, 0.2571, 0.5683], ["As", "2i", 0.3031, 0.8302, 0.5694], ["As", "2i", 0.4167, 0.0872, 0.183], ["O", "2i", 0.0162, 0.3144, 0.0161], ["O", "2i", 0.0994, 0.739, 0.2418], ["O", "2i", 0.1517, 0.7876, 0.4923], ["O", "2i", 0.2068, 0.4347, 0.479], ["O", "2i", 0.2514, 0.6867, 0.744], ["O", "2i", 0.2574, 0.3146, 0.7579], ["O", "2i", 0.2818, 0.186, 0.3136], ["O", "2i", 0.3054, 0.5608, 0.0172], ["O", "2i", 0.3188, 0.9187, 0.2095], ["O", "2i", 0.3467, 0.2053, 0.0096], ["O", "2i", 0.4843, 0.6977, 0.4886]]}}, "notes_on_the_results": {"notes": ["DFT reaches this structure both by itself and after a learned potential has taken the relaxation's first steps. No distortion of lower symmetry was looked for, except any that an order of spins or orbitals brings, so the crystal may be unstable against one.", "Through its 10 O, Ba1 shares a face with 1 Ba, edges with 3 Ba and 5 As, and corners with 2 Ba and 5 As. Through its 10 O, Ba2 shares a face with 1 Ba, edges with 3 Ba and 6 As, and corners with 2 Ba and 4 As. Through its 3 O, each As shares edges with 0 to 3 Ba, and corners with 1 to 3 Ba and 2 to 3 As (As–O–As 115 to 129°).", "Another structure of this formula, one from the Materials Project in space group P1, lies 1 meV per atom above the crystal, which counts as a tie, and has nearly the same volume.", "No moments survive from a start with parallel spins.", "The band gap is indirect, from the zone-boundary point k = (0.5, 0, 0.5) to the zone-boundary point k = (0, 0, 0.5). The least direct gap lies at the zone-boundary point k = (0, 0, 0.5). Here k is in the reciprocal axes of the conventional cell."]}, "run_times": {"relaxation_and_ground_state": ["The learned potential PET-MAD, first guess at the structure, which DFT may not use (38 atoms): 22 s on 4 vCPUs (AMD EPYC).", "r²SCAN single point, 3 runs (38 atoms): from 19 s to 25 s (both of those: 18 k-points, spin-polarised) on 16 vCPUs, summing to 67 s.", "r²SCAN relaxation, 2 runs (38 atoms): 13 s (12 k-points, 7 steps) and 76 s (18 k-points, 12 steps) on 16 vCPUs.", "r²SCAN single point with band energies, 3 runs (38 atoms, 18 k-points): from 11 s (bands at 15 k-points) to 26 s (bands at 68 k-points) on 16 vCPUs (AMD EPYC), summing to 57 s.", "Together these used 58 vCPU-minutes."]}}